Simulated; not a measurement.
{"molecule": "VOBr3", "what": "The cross section and rate for the ionisation of tribromooxovanadium by electrons, with its polarisability, in the gas", "formula": "Br3OV", "about": "Each species is calculated as one molecule in vacuum, in its lowest form found. Molecules are chosen to fill series, and some have never been made.", "series": ["The ions of MOBr3, in the gas", "The ions of V(O)X3, in the gas", "The ions of VOBrₙ, in the gas"], "method": {"structure": "The lowest form found of the neutral, a singlet, from starts that the learned potential OrbMol-v2 proposed. It was relaxed in ωB97X-D3(BJ), in PySCF.", "cross_section": "The binary-encounter-Bethe (BEB) model of Kim and Rudd (Phys. Rev. A 50, 3954), a formula with no fitted constant, on the binding and kinetic energies of Hartree–Fock orbitals from PySCF 2.15.1. Those are in def2-TZVP. The level with the largest share (94%) of the orbital that ωB97X-D3(BJ)'s ion lacks is moved to ωB97M-V's vertical ionisation energy, as is any that lies above that, and the others keep Hartree–Fock's energies, which are often too deep. The rates depend strongly on those levels, so they're rougher than the peak. It's the total over all the ions that a collision gives, but leaves out excitation followed by autoionisation. Orbitals of like energies are listed together. Atoms beyond Ne have that basis uncontracted, and SBKJC core potentials, after Huo and Kim (Chem. Phys. Lett. 319, 576). Ionisation from those cores is left out.", "on_G₀W₀'s_levels": "The same sum, on ωB97X-D3(BJ)'s orbitals in that basis, with their binding energies from PySCF's G₀W₀ (density-fitted, by analytic continuation), and with no level moved. Each estimates a band of the photoelectron spectrum, without spin–orbit coupling, though beyond about 20 eV a real band often breaks up into satellites. Levels that DFT puts deeper than 40 eV only keep DFT's energies, and are marked so. A level's make-up is Löwdin's, in the free atoms' orbitals.", "dipole_and_polarisability": "ωB97M-V without its VV10 term, in PySCF, with all electrons in x2c-TZVPPall and diffuse functions. The polarisability is the electronic part alone, from the dipole in small static fields."}, "checks_against_measurements": ["On 1 measured peak cross section of a transition metal's compound, BEB on Hartree–Fock's levels is off by 0.30 Å² (2.0%), but that is too few to judge. BEB on G₀W₀'s levels is off by 9.7%.", "The rates, and the cross sections away from the peak, aren't checked.", "On 23 measured first photoelectron bands of transition metals' compounds (mostly closed shells), G₀W₀ is off by a mean of 0.25 eV (2.6%) and at most 0.7 eV, which passes the limit of 5% that was set beforehand. Their deeper levels aren't checked.", "On 16 measured polarisabilities (of hydrides, halides, three metallocenes and OsO4), ωB97M-V is off by a mean of 0.31 Å³ (3.6%), which passes the limit of 6% that was set beforehand, as do its trends. It had no case like this one, so this counts as unchecked."], "doubts": ["Some of these results are doubtful; see the notes after them."], "vertical_ionisation_energy_eV": {"ωB97M-V": 10.71, "PBE0-D3(BJ)": 10.49, "r²SCAN-D4": 10.41, "B2GP-PLYP-D3(BJ)": 10.77, "CCSD(T)": 10.7}, "Hartree–Fock_orbitals_[binding_eV,kinetic_eV,electrons]": [[11.5, 19.1, 2, "moved to the ionisation energy"], [11.9, 21.7, 4], [12.8, 19.4, 2], [13.1, 20.0, 4], [14.0, 34.7, 4], [14.4, 20.9, 2], [16.6, 63.3, 4], [17.2, 84.7, 2], [28.7, 14.8, 6], [35.6, 87.6, 2], [62.1, 75.4, 6], [95.0, 41.7, 2], [562.3, 794.7, 2]], "BEB_cross_section_Å²": {"12 eV": 0.22, "15 eV": 2.0, "20 eV": 5.73, "30 eV": 10.5, "50 eV": 14.1, "70 eV": 14.7, "100 eV": 14.2, "200 eV": 11.2, "500 eV": 6.55, "1000 eV": 3.97}, "its_peak": {"eV": 71, "Å²": 14.7}, "BEB_rate_coefficient_for_Maxwellian_electrons_m³_per_s": {"kT = 2 eV": {"value": 2.7e-16, "with_the_methods'_highest_and_lowest_ionisation_energies": [2.6e-16, 2.9e-16]}, "kT = 3 eV": {"value": 2.6e-15, "with_the_methods'_highest_and_lowest_ionisation_energies": [2.6e-15, 2.8e-15]}, "kT = 5 eV": {"value": 1.9e-14, "with_the_methods'_highest_and_lowest_ionisation_energies": [1.9e-14, 2e-14]}, "kT = 10 eV": {"value": 1e-13, "with_the_methods'_highest_and_lowest_ionisation_energies": [1e-13, 1.1e-13]}}, "on_G₀W₀'s_levels": {"G₀W₀_levels_[binding_eV,kinetic_eV,electrons,make-up]": [[10.8, 19.4, 2, "100% Br 4p"], [11.1, 23.0, 4, "93% Br 4p"], [11.8, 21.0, 2, "91% Br 4p"], [12.1, 21.4, 4, "88% Br 4p"], [12.7, 40.1, 4, "70% Br 4p, 25% V 3d"], [13.2, 21.4, 2, "82% Br 4p"], [14.4, 67.6, 4, "61% O 2p, 32% V 3d"], [14.5, 86.0, 2, "59% O 2p, 29% V 3d"], [24.5, 15.1, 6, "92% Br 4s"], [29.1, 89.1, 2, "82% O 2s"], [52.6, 74.1, 6, "97% V 3p", "DFT's"], [80.1, 40.9, 2, "97% V 3s", "DFT's"], [525.3, 793.8, 2, "100% O 1s", "DFT's"]], "BEB_cross_section_Å²": {"12 eV": 0.431, "15 eV": 3.03, "20 eV": 7.31, "30 eV": 12.5, "50 eV": 16.3, "70 eV": 16.9, "100 eV": 16.2, "200 eV": 12.7, "500 eV": 7.38, "1000 eV": 4.46}, "its_peak": {"eV": 68, "Å²": 16.9}, "BEB_rate_coefficient_for_Maxwellian_electrons_m³_per_s": {"kT = 2 eV": 4e-16, "kT = 3 eV": 3.7e-15, "kT = 5 eV": 2.5e-14, "kT = 10 eV": 1.3e-13}, "agreement": "Its first level, at 10.77 eV, is within 1% of ωB97M-V's vertical ionisation energy without its spin–orbit shift. Its peak is 15% above that on Hartree–Fock's levels, and its rate at kT = 3 eV is 40% above theirs."}, "in_ωB97M-V": {"dipole_moment_D": 0.61, "mean_polarisability_Å³": 15.6}, "atoms_in_ωB97X-D3(BJ)_Å": "V 0.000 0.000 0.000; O 0.177 1.087 1.062; Br -0.647 -1.908 1.045; Br -1.589 0.695 -1.464; Br 1.991 -0.291 -1.050", "notes_on_the_results": {"doubts": ["In the reference determinant of CCSD(T), VOBr3⁺ at the neutral's structure is a mixture of spins (⟨S²⟩ is 0.91, against 0.75 for a pure doublet), which makes CCSD(T) and B2GP-PLYP-D3(BJ) less sure."]}, "run_times": ["ωB97X-D3(BJ) relaxations of a neutral species, with its vibrations, and its single points in four functionals and with spin–orbit coupling, and its ions at that structure, its Hartree–Fock orbitals and its dipole in small fields, in PySCF (5 atoms): 691 s on 8 vCPUs (AMD EPYC).", "ωB97X-D3(BJ) single points of a neutral and its cation, with the neutral's Hartree–Fock orbitals and G0W0 levels, in PySCF (5 atoms): 178 s on 4 vCPUs (AMD EPYC)."]}